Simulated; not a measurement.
{"formula": "Cu6Au3Zn", "space_group": "P2_1/m", "property": "orbital make-up of the electronic states", "method": {"name": "r²SCAN, with Löwdin's projections of the states", "program": "our DFT code", "known_error": "In our tests on 61 crystals, our DFT code and VASP agreed within 0.05 eV on a centre and 1 point on a share nine times in ten, but another choice of orbitals often changes a share by 10 to 60% of itself, and typically moves a centre by 0.1 eV, or by 0.3 for an early metal's d and 0.7 for a metal's p."}, "notes": ["Our DFT code projects the states on free atoms' orbitals, made orthogonal by Löwdin's method, and our own script averages over energy, so counts and shares are approximate.", "A shell's centre is the mean energy of the middle 80% of its filled states, over all its element's atoms, and its marks are the means around their 10% and 90% points. Its count includes its share of the bonds, so a formally empty shell has one too.", "In our tests against measurement (in arXiv:1505.05245 and arXiv:2007.11150), r²SCAN put the d states of Zn and Cd 1.6 to 3.2 eV too high.", "Energies are from the Fermi level, and states are counted down to −12 eV, or −17 for Zn 3d. A shell may have gaps between its marks, so its centre is a mean and needn't be a level. Weight in a distant band can pull a mark far out, and the centre too.", "Densities of states are of both spins, and are converged to about 5%, except beside narrow peaks and in dips. Those at the Fermi level are averaged over about 0.1 eV, so beside a steep edge they take in its tail.", "These states are calculated without spin–orbit coupling, which would split Au 5d."], "caution": "Some of these results are doubtful; see the notes after them.", "values": {"filled_shells": {"Cu 3d": {"electrons_per_atom": 9.8, "centre_eV": -2.74, "lower_mark_eV": -4.5, "upper_mark_eV": -1.8}, "Au 5d": {"electrons_per_atom": 9.8, "centre_eV": -4.95, "lower_mark_eV": -6.5, "upper_mark_eV": -2.3}, "Zn 3d": {"electrons_per_atom": 10.0, "centre_eV": -7.68, "lower_mark_eV": -8.0, "upper_mark_eV": -6.8}}, "states_at_the_fermi_level_per_eV_per_atom": 0.28, "mean_states_per_eV_per_atom_in_ranges_from_the_fermi_level": {"−1.5 to 0 eV": 0.34, "−0.3 to 0 eV": 0.29, "0 to 0.3 eV": 0.27, "0 to 1.5 eV": 0.25}, "shares_at_the_fermi_level_percent": {"Cu 3d": 21, "Au 5d": 8, "the rest": 71}, "states_at_the_fermi_level_per_eV_per_atom_of_its_element": {"Cu 3d": 0.095, "Au 5d": 0.075, "Zn 3d": 0.007}}, "structure": {"cell": {"a": 7.13, "b": 4.357, "c": 9.496, "beta": 113.24}, "sites": [["Cu", "2e", 0.0517, 0.25, 0.3648], ["Cu", "2e", 0.1647, 0.25, 0.6726], ["Cu", "2e", 0.2488, 0.25, 0.961], ["Cu", "2e", 0.4607, 0.25, 0.573], ["Cu", "2e", 0.6797, 0.25, 0.1775], ["Cu", "2e", 0.8832, 0.25, 0.7772], ["Au", "2e", 0.3505, 0.25, 0.2726], ["Au", "2e", 0.5582, 0.25, 0.8785], ["Au", "2e", 0.7721, 0.25, 0.4775], ["Zn", "2e", 0.9608, 0.25, 0.0705]], "relaxed_in": "r²SCAN", "starting_structure": "a calculated one from the Alexandria database"}, "ground_state": {"method": "r²SCAN", "program": "our DFT code", "energy_above_hull_meV_per_atom": 24, "magnetic_order": "none"}, "notes_on_the_results": {"notes": ["Within 1.5 eV of the Fermi level the density of states, per eV and atom and averaged over about 0.1 eV, is highest (0.49) at the lower end of that range. Within 1.5 eV of the Fermi level it is lowest (0.24) at +1.45 eV.", "The rest of the states lies in shells that aren't named, such as most elements' outer s, or in no orbital, as between the atoms. At the Fermi level it is so large that the named shells are a poor description. Most metals' empty p shells aren't projected on, so their neighbours' counts and shares take in part of that weight."]}, "run_times": {"this_property": ["Our DFT code, r²SCAN single point with density of states (20 atoms, 192 k-points, 1,200-point k-mesh for the density of states): 2.4 min on 16 vCPUs (Intel Xeon)."]}}